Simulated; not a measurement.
{"formula": "Sr5Ge5Si2", "space_group": "C2/m", "property": "optical response and colour of a metal", "method": {"name": "r²SCAN", "program": "dft", "known_error": "In our tests on 21 metals, its reflectance near 633 nm missed the measured one by 4 percentage points in the median, but by 19 to 28 in copper, TiN and AuAl₂, and in an earlier test by 38 in VN."}, "notes": ["The spectrum is that of independent particles, without local fields or spin–orbit coupling. The free electrons' damping isn't calculated, but taken as 0.1 eV. The transitions between bands are smeared by 0.1 eV, and their lifetimes, which would smooth peaks and dips, are left out.", "The lowest plasmon is taken as the first energy at which ε₁ rises through zero with an ε₂ under 2, or under 5 if that zero is sharp. The strongest peak of energy loss can lie far higher. Over 8 eV ε₁ often grazes zero, so the plasmon can be many eV wide, and another zero could have counted. Its energy hasn't been tested against measurement."], "structure": {"cell": {"a": 16.187, "b": 4.003, "c": 11.987, "beta": 124.29}, "sites": [["Sr", "2a", 0, 0, 0], ["Sr", "4i", 0.3118, 0, 0.4174], ["Sr", "4i", 0.3767, 0, 0.1803], ["Ge", "2c", 0, 0, 0.5], ["Ge", "4i", 0.07, 0, 0.3236], ["Ge", "4i", 0.3024, 0, 0.8648], ["Si", "4i", 0.3797, 0, 0.7433]], "relaxed_in": "r²SCAN", "starting_structure": "a calculated one from the Alexandria database"}, "values": {"unscreened_plasma_energy_of_free_electrons_eV": 2.93, "least_unscreened_plasma_energy_over_polarisations_eV": 1.58, "polarisation_of_plasmon_and_onset": "in the direction in which the crystal conducts best", "lowest_plasmon_eV": 12.87, "interband_onset_eV": null, "reflectance_percent": {"450 nm": 43, "550 nm": 38, "633 nm": 39, "650 nm": 39}, "permittivity_at_633_nm": {"ε1": 5.3, "ε2": 14}, "dip_in_reflectance": {"wavelength_nm": 560, "reflectance_percent": 38}, "interband_ε2": {"0.5 eV": 27, "0.75 eV": 18, "1 eV": 13, "1.25 eV": 11, "1.5 eV": 15, "2 eV": 14, "3 eV": 11, "5 eV": 6.4}, "colour_CIELAB": {"L*": 69, "a*": -1, "b*": -4, "C*": 4}, "sunlight_absorbed_by_an_opaque_piece_percent": 54, "daylight_through_a_10_nm_film_percent": 39, "width_of_hyperbolic_range_eV": 0.11, "absorption_of_a_small_sphere_in_water_um2_per_um3": {"400 to 700 nm": 15, "700 to 1350 nm": 9.4}, "mean_interband_ε2_from_800_to_2500_nm": 15}, "ground_state": {"method": "r²SCAN", "program": "dft", "energy_above_hull_meV_per_atom": 92, "magnetic_order": "none"}, "notes_on_the_results": {"notes": ["A reflectance is a flat surface's at normal incidence, and the colour is that of its mirror reflection in daylight. They and ε are means over polarisations. The film is free-standing, and the sunlight is AM1.5G. The sphere is far smaller than the wavelength, and a value for a range is a mean over photon energy. The dip is the lowest clear local minimum from 390 to 750 nm, and its place is only rough.", "The crystal is so anisotropic that the film is calculated from the whole tensor of ε, and not from its mean. The film's value is the daylight that passes through flat grains which are much wider than the wavelength, averaged over all their orientations, for unpolarised light that falls face on. A single crystal 10 nm thick would pass 30 to 50%, depending on its orientation. A film whose grains are far smaller than its thickness would pass 34%, by Bruggeman's effective medium. We haven't tested either model of the grains against a measured film, and grains of a size between them can give a value outside both.", "The free electrons' plasma energy is 2.93 eV (4.5 along b, 1.8 at 23° from a and 1.6 at 58° from c). The plasmon is given for light polarised in the direction in which the crystal conducts best. That polarisation's ε₁ first rises through zero at 1.47 eV, but with an ε₂ of 9.0 that is too damped to count as a plasmon. The lowest zero that is sharp, or has little loss, is the plasmon at 12.87 eV.", "Up to 8 eV, the mean ε₂ of the transitions between bands has a local peak of 15 at 1.5 eV. For light polarised in the direction in which the crystal conducts best, the ε₂ of the transitions between bands is already over 1 at 0.3 eV, the lowest energy that is looked at, so no onset is given. A clear window, in which it stays under 1 just above the plasmon, is looked for only where the plasmon lies under 5 eV.", "At 633 nm, by axis, ε is 1.6 + 8.6i along b, 3.3 + 5.6i at 49° from a and 11 + 28i at 14° from c. Depending on the polarisation, the reflectance runs from 25 to 55%, a contrast of 30 points.", "Between 0.5 and 5 eV, a small sphere of it in water absorbs with its most prominent peak at 1.92 eV, where its cross-section for each volume is 13 μm² per μm³ and ε is 1.4 + 8.8i for the polarisation that absorbs most. By 5 eV that cross-section has risen further, to 71. The sphere's plasmon needs ε₁ near −3.5 and a small ε₂.", "From 1.04 eV to 1.15 eV the crystal is hyperbolic: ε₁ is negative for one polarisation and positive for another, and in both larger in size than ε₂. The loss matters least at 1.10 eV, where ε is −10 + 8.5i along b and 19 + 16i at 24° from c. Its lower end is set by the positive ε₁, and just beyond it ε is 17 + 17i at 23° from c. Its upper end is set by the negative ε₁, and just beyond it ε is −7.7 + 8.0i along b."]}, "run_times": {"this_property": ["r²SCAN single point with independent-particle optics (12 atoms, 225 k-points, 178 bands, k·p interpolation between the k-points): 66 s on 16 vCPUs (AMD EPYC)."]}}